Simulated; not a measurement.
{"formula": "Sr2YSbO6", "space_group": "P2_1/c", "property": "lattice thermal conductivity", "of": {"temperature_K": 600}, "method": {"name": "the phonons' Boltzmann equation with three-phonon, four-phonon and isotope scattering, and wave-like tunnelling between branches, on forces from r²SCAN", "program": "The DFT code, phono3py 4.13 and FourPhonon 1.3, with our own scripts for the force constants", "known_error": "In our test of r²SCAN near 300 K on 7 crystals with such strongly damped phonons, it was typically a factor of 1.4 from the measured value, and mostly too low."}, "notes": ["The crystal is taken as perfectly ordered, and any mixing of its elements on one kind of site, as in a solid solution, would usually lower the conductivity, and greatly if their masses differ widely.", "The conductivity is a mean over directions, for the perfect lattice as it is at 0 K, whether or not that survives to this temperature.", "The force constants were fitted to the forces in 70 randomly displaced supercells, with Born charges found by perturbation theory with r²SCAN.", "The strongest bonds set the cubic forces' share, which says little of a loosely held atom.", "The carriers' medians are weighted by the heat that each mode carries, and that of the free path needn't be the product of the other two. These medians follow whichever modes still carry the heat, so more scattering can raise them.", "Branches are counted from the lowest at each wavevector.", "The phonons' mesh has 405 wavevectors, and a listed mode's share of the heat is that of all its equivalent wavevectors together. The modes nearest Γ also stand for the longer waves that the mesh misses, so their shares, and those of the lowest frequencies, depend on the mesh. The four-phonon rates are sampled at random, so the lifetime and share of a mode that is scattered mostly that way can be far off.", "Tunnelling between branches is in the conductivity, and is left out of the shares of the heat and of the medians.", "The grains' walls are taken to scatter every phonon. The values by axis within one grain have the bulk crystal's tunnelling.", "Wavevectors q are in the reciprocal axes of the conventional cell.", "The values leave out spin–orbit coupling.", "The remaining notes are on the crystal's structure and ground state.", "The gap in r²SCAN is typically 20 to 30% too narrow, by our tests."], "caution": "Some of these results are doubtful; see the notes after them.", "values": {"conductivity_W_per_m_K": 1.9, "conductivity_by_axis_W_per_m_K": {"a": 1.9, "b": 1.8, "c": 1.9}, "principal_conductivities_W_per_m_K": [1.8, 1.9, 2.0], "isotopically_pure_conductivity_W_per_m_K": 1.9, "conductivity_in_100_nm_grains_W_per_m_K": 1.6, "conductivity_by_axis_within_one_100_nm_grain_W_per_m_K": {"a": 1.6, "b": 1.6, "c": 1.6}, "frequency_below_which_heat_is_carried_in_100_nm_grains_cm-1": {"50%": 66, "90%": 253}, "percent_of_heat_by_the_lowest_three_branches_in_100_nm_grains": 66, "lattice_thermal_diffusivity_mm2_per_s": 0.69, "isochoric_heat_capacity_MJ_per_m3_K": 2.77, "heat_carriers": {"median_free_path_nm": 14, "median_speed_km_per_s": 3.1, "median_lifetime_ps": 4.1, "percent_of_heat_capacity_that_carries_half_the_heat": 0.34}, "frequency_below_which_heat_is_carried_cm-1": {"50%": 57, "90%": 217}, "percent_of_heat_by_frequency_cm-1": {"0 to 50": 39, "50 to 100": 36, "100 to 150": 7, "150 to 200": 6, "200 to 250": 3, "250 to 300": 2, "300 to 350": 1, "350 to 400": 2, "over 400": 4}, "percent_of_heat_by_branch": {"1": 25, "2": 22, "3": 26, "4": 1, "5": 2, "6": 0, "7 to 60": 24}, "modes_that_carry_the_most_heat": [{"branch": 3, "at": "q = (0, 1/9, 0)", "equivalent_wavevectors": 2, "frequency_cm-1": 40, "speed_km_per_s": 6.1, "lifetime_ps": 11, "percent_of_heat": 3.7}, {"branch": 3, "at": "q = (1/9, 0, −1/5)", "equivalent_wavevectors": 2, "frequency_cm-1": 47, "speed_km_per_s": 6.2, "lifetime_ps": 8.4, "percent_of_heat": 3.3}, {"branch": 3, "at": "q = (0, 1/9, 1/5)", "equivalent_wavevectors": 4, "frequency_cm-1": 66, "speed_km_per_s": 6.1, "lifetime_ps": 5.1, "percent_of_heat": 3.2}, {"branch": 3, "at": "q = (1/9, 0, 0)", "equivalent_wavevectors": 2, "frequency_cm-1": 49, "speed_km_per_s": 6.0, "lifetime_ps": 8.3, "percent_of_heat": 3.2}, {"branch": 3, "at": "q = (0, 0, 1/5)", "equivalent_wavevectors": 2, "frequency_cm-1": 54, "speed_km_per_s": 6.4, "lifetime_ps": 6.9, "percent_of_heat": 3.0}, {"branch": 3, "at": "q = (1/9, 1/9, −1/5)", "equivalent_wavevectors": 4, "frequency_cm-1": 62, "speed_km_per_s": 6.0, "lifetime_ps": 4.8, "percent_of_heat": 2.9}, {"branch": 3, "at": "q = (1/9, 1/9, 0)", "equivalent_wavevectors": 4, "frequency_cm-1": 66, "speed_km_per_s": 6.1, "lifetime_ps": 4.1, "percent_of_heat": 2.6}, {"branch": 1, "at": "q = (0, 1/9, 0)", "equivalent_wavevectors": 2, "frequency_cm-1": 23, "speed_km_per_s": 3.6, "lifetime_ps": 20, "percent_of_heat": 2.3}], "heat_capacity_weighted_anharmonic_linewidth_percent_of_frequency": 5.6, "cubic_forces_at_classical_thermal_displacements_percent_of_harmonic": 20, "four_phonon_percent_of_heat_carrying_phonons_scattering": 16, "tunnelling_percent_of_conductivity": 29}, "structure": {"cell": {"a": 5.814, "b": 5.865, "c": 10.07, "beta": 125.03}, "sites": [["Sr", "4e", 0.2583, 0.0328, 0.7505], ["Y", "2a", 0, 0, 0], ["Sb", "2d", 0.5, 0, 0.5], ["O", "4e", 0.1893, 0.0201, 0.2651], ["O", "4e", 0.2683, 0.7008, 0.039], ["O", "4e", 0.3438, 0.228, 0.0414]], "relaxed_in": "r²SCAN", "starting_structure": "a calculated one from the Materials Project"}, "ground_state": {"method": "r²SCAN", "program": "dft", "energy_above_hull_meV_per_atom": 0, "magnetic_order": "none"}, "notes_on_the_results": {"notes": ["The direction of the lowest principal value lies along b.", "The conductivity would be 15% higher without four-phonon scattering, and unchanged in the relaxation-time approximation.", "Our own correction for the longest sound waves, which phono3py's mesh samples poorly, gives 13% of the conductivity.", "Tunnelling isn't calculated again for the mean values without four-phonon scattering, with one isotope of each element and in grains, but is held at 0.56 W/(m K).", "By the fitted force constants, the lowest optical mode at Γ is 93 cm⁻¹, with 66% of its kinetic energy on Sr, 13% on Sb and 13% on O; and the lowest mode of the waves that double the cell, at q = (0, 0, 1/2), is 65 cm⁻¹, with 45% of its kinetic energy on Sr, 19% on Sb, 18% on Y and 18% on O.", "At 600 K its phonons are strongly damped. Heat then also shifts their frequencies, which is left out, and can change the value by a third or more.", "A separate calculation of its harmonic spectrum, by frozen waves, found no imaginary mode at its own wavevectors.", "The remaining notes are on the crystal's structure and ground state.", "Learned potentials relaxed some other structures of this formula and put them higher, and DFT didn't calculate them, so one may still be lower."]}, "run_times": {"this_property": ["Drawing of randomly displaced supercells: 3 s on 4 vCPUs (Intel Xeon).", "r²SCAN single point, 66 runs: from 8 s (80 atoms, 4 k-points) to 48 s (100 atoms, 9 k-points) on 16 vCPUs (AMD EPYC), summing to 18 min.", "r²SCAN single point, 8 runs: from 17 s to 22 s (both of those: 60 atoms, 4 k-points) on 4 vCPUs (AMD EPYC), summing to 2.6 min.", "r²SCAN DFPT permittivity and Born charges with their ground state (20 atoms, 36 k-points, further k-points of its own for the field's response): 15 s on 16 vCPUs (AMD EPYC).", "phono3py and FourPhonon, phonon Boltzmann transport with three-phonon scattering and randomly sampled four-phonon processes, after a fit of force constants to given forces (20 atoms, 405 three-phonon q-points): 7.1 min on 16 vCPUs (AMD EPYC).", "Together these used 6.8 vCPU-hours."]}}